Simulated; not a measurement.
{"formula": "InSnBr4Cl", "space_group": "C2/m", "property": "one free layer's structure and bands, and the energy to peel it off the crystal", "method": {"name": "r²SCAN+rVV10, with HSE06 for the gap that is marked so", "program": "dft", "known_error": "In our tests its exfoliation energies lay within the wide scatter of measurements for three crystals and 35% under the one measurement for a fourth, the gaps of 11 monolayers were on average a fifth narrower than tunnelling spectra give on a substrate (which itself narrows them), and the ionisation energies of three dichalcogenides were within 0.15 eV of the usual values on a substrate, so that with the narrow gaps their affinities came out 0.4 to 0.6 eV too large, while wide-gap BN's ionisation energy was 1.5 eV too small. Those tests were all without HSE06."}, "notes": ["Here k is in the reciprocal vectors of the layer's cell.", "The layer's other figures leave out spin–orbit coupling.", "The layer was relaxed with about 14 Å of vacuum between its images, keeping its symmetry, and wasn't tested for distortions or unstable vibrations. Its cell is converged to about 0.3% by its stress, with any steps made between relaxations in fixed cells.", "The space group and the ground state are the bulk crystal's, as are the sizes of the errors in the later notes, though their warnings about the method hold for the layer too.", "The remaining notes are on the crystal's structure and ground state.", "The gap of a halide in r²SCAN+rVV10 is typically 25 to 35% too narrow, by our tests."], "caution": "Some of these results are doubtful; see the notes after them.", "structure": {"free_layer": {"layer_group_in_its_standard_setting": "c2/m11", "cell": {"a": 9.721, "b": 10.441, "gamma": 117.74}, "columns": ["element", "x", "y", "height_Å"], "atoms": [["In", 0.8289, 0.6577, -0.303], ["In", 0.1711, 0.3423, 0.303], ["Sn", 0.3926, 0.7853, -0.436], ["Sn", 0.6074, 0.2147, 0.436], ["Br", 0.2149, 0.4297, -2.038], ["Br", 0.7182, 0.4364, -1.809], ["Br", 0.109, 0.8217, -0.971], ["Br", 0.7127, 0.8217, -0.971], ["Br", 0.2873, 0.1783, 0.971], ["Br", 0.891, 0.1783, 0.971], ["Br", 0.2818, 0.5636, 1.809], ["Br", 0.7851, 0.5703, 2.038], ["Cl", 0.5276, 0.0551, -1.638], ["Cl", 0.4724, 0.9449, 1.638]], "relaxed_in": "r²SCAN+rVV10"}, "bulk_crystal": {"cell": {"a": 12.253, "b": 9.656, "c": 9.945, "beta": 114.82}, "sites": [["In", "4i", 0.1314, 0, 0.3348], ["Sn", "4i", 0.4423, 0, 0.7776], ["Br", "4i", 0.164, 0, 0.6033], ["Br", "4i", 0.3415, 0, 0.3537], ["Br", "8j", -0.0018, 0.1981, 0.1896], ["Cl", "4i", 0.3534, 0, 0.972]], "relaxed_in": "r²SCAN+rVV10", "starting_structure": "a calculated one from the Alexandria database"}}, "values": {"exfoliation_energy_meV_per_Å2": 8.9, "exfoliation_energy_meV_per_atom": 57, "layer_band_gap_eV": 2.91, "layer_gap_is_direct": null, "layer_least_direct_gap_eV": 2.91, "layer_least_direct_gap_at": "a point near k = (0.48, −0.24)", "layer_band_gap_hse06_eV": 3.44, "layer_band_gap_with_spin_orbit_eV": 2.89, "layer_ionisation_energy_eV": 6.81, "layer_electron_affinity_eV": 3.89, "layer_magnetic_order": "none", "layer_thickness_between_outermost_nuclei_Å": 4.08, "layer_strain_when_freed_percent": {"least": 0.1, "greatest": 0.7}, "layer_spacing_in_the_crystal_Å": 5.99, "shortest_contact_between_layers_Å": 3.41}, "ground_state": {"method": "r²SCAN+rVV10", "program": "dft", "energy_above_hull_meV_per_atom": 97, "magnetic_order": "none"}, "notes_on_the_results": {"notes": ["The layer's gap comes out indirect, with its valence top at k = (0.5, 0) and its conduction bottom at a point near k = (0.48, −0.24), but by under 0.1 eV, too little for the method to settle.", "In HSE06, by the DFT code, at the same positions and without spin–orbit coupling, the layer's gap is 3.44 eV, direct or nearly so. The crystal's gap in HSE06 is 3.29 eV.", "In the DFT code's r²SCAN+rVV10, the layer's gap is 2.89 eV with spin–orbit coupling and 2.91 eV without.", "The shortest contact between the crystal's layers is Sn–Br, which may be partly a chemical bond, unlike those in the van der Waals crystals of our tests."]}, "run_times": {"this_property": ["r²SCAN+rVV10 single point, 6 runs (14 atoms): from 22 s (4 k-points, cell with vacuum) to 40 s (45 k-points) on 4 vCPUs (Intel Xeon), summing to 2.9 min.", "r²SCAN+rVV10 single point, 9 runs (14 atoms, 45 k-points): 6 to 20 s each on 16 vCPUs, summing to 91 s.", "r²SCAN+rVV10 relaxation in a fixed cell, 4 runs (14 atoms, 9 k-points, cell with vacuum): from 19 s (9 steps) to 30 s (6 steps) on 16 vCPUs (Intel Xeon), summing to 90 s.", "r²SCAN+rVV10 single point with band energies, 6 runs (14 atoms, 9 k-points, cell with vacuum): from 20 s (bands at 33 k-points) to 36 s (bands at 47 k-points) on 16 vCPUs (Intel Xeon), summing to 2.8 min.", "HSE06 single point with band energies (14 atoms, 3 k-points, bands at 3 k-points, cell with vacuum): 19 s on 32 vCPUs (Intel Xeon).", "HSE06 single point with band energies (14 atoms, 18 k-points, bands at 5 k-points): 21 s on 16 vCPUs (Intel Xeon).", "r²SCAN+rVV10+SOC single point with band energies (14 atoms, 4 k-points, bands at 11 k-points, cell with vacuum): 41 s on 16 vCPUs (Intel Xeon).", "Together these used 2.2 vCPU-hours."]}}